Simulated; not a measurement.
{"formula": "In4AsP3", "space_group": "P-43m", "property": "lattice thermal conductivity", "of": {"temperature_K": 600}, "method": {"name": "the phonons' Boltzmann equation with three-phonon, four-phonon and isotope scattering, and wave-like tunnelling between branches, on forces from r²SCAN+rVV10", "program": "The DFT code, phono3py 4.13 and FourPhonon 1.3, with our own scripts for the force constants", "known_error": "In our test of r²SCAN near 300 K on 44 crystals that are bonded in three dimensions, it lay typically 13% above single crystals' measured values and 50% above polycrystals', and one in ten was off by a factor of 2."}, "notes": ["The conductivity is the ordered model's. Scattering by disorder is left out, so the disordered alloy's may be several times lower, above all where it mixes unlike masses.", "The conductivity is a mean over directions, for the perfect lattice as it is at 0 K, whether or not that survives to this temperature.", "The force constants were fitted to the forces in 78 randomly displaced supercells, with Born charges found by perturbation theory with r²SCAN.", "The strongest bonds set the cubic forces' share, which says little of a loosely held atom.", "The carriers' medians are weighted by the heat that each mode carries, and that of the free path needn't be the product of the other two. These medians follow whichever modes still carry the heat, so more scattering can raise them.", "Branches are counted from the lowest at each wavevector.", "The phonons' mesh has 1,331 wavevectors, and a listed mode's share of the heat is that of all its equivalent wavevectors together. The modes nearest Γ also stand for the longer waves that the mesh misses, so their shares, and those of the lowest frequencies, depend on the mesh. The four-phonon rates are sampled at random, so the lifetime and share of a mode that is scattered mostly that way can be far off.", "Tunnelling between branches is in the conductivity, and is left out of the shares of the heat and of the medians. Tunnelling isn't calculated again for any figure in grains, with one isotope or without four-phonon scattering.", "The grains' walls are taken to scatter every phonon.", "Wavevectors q are in the reciprocal axes of the conventional cell."], "caution": "Some of these results are doubtful; see the notes after them.", "structure": {"cell": {"a": 5.934}, "sites": [["In", "4e", 0.2539, 0.2539, 0.2539], ["As", "1a", 0, 0, 0], ["P", "3c", 0, 0.5, 0.5]], "relaxed_in": "r²SCAN+rVV10", "starting_structure": "an ordered model of a disordered alloy, made by putting other elements into a structure from the Materials Project or the Crystallography Open Database and relaxing it with the learned potential PET-OMat"}, "values": {"conductivity_W_per_m_K": 15, "isotopically_pure_conductivity_W_per_m_K": 15, "conductivity_in_100_nm_grains_W_per_m_K": 5.5, "lattice_thermal_diffusivity_mm2_per_s": 9.9, "isochoric_heat_capacity_MJ_per_m3_K": 1.55, "heat_carriers": {"median_free_path_nm": 280, "median_speed_km_per_s": 2.5, "median_lifetime_ps": 140, "percent_of_heat_capacity_that_carries_half_the_heat": 0.81}, "frequency_below_which_heat_is_carried_cm-1": {"50%": 40, "90%": 82}, "percent_of_heat_by_frequency_cm-1": {"0 to 20": 15, "20 to 40": 35, "40 to 60": 33, "60 to 80": 7, "80 to 100": 4, "100 to 120": 4, "over 120": 3}, "percent_of_heat_by_branch": {"1": 28, "2": 31, "3": 23, "4": 1, "5": 2, "6": 2, "7 to 24": 13}, "modes_that_carry_the_most_heat": [{"branch": 3, "at": "q = (1/11, 1/11, 0)", "equivalent_wavevectors": 12, "frequency_cm-1": 35, "speed_km_per_s": 4.6, "lifetime_ps": 180, "percent_of_heat": 7.2}, {"branch": 2, "at": "q = (1/11, 0, 0)", "equivalent_wavevectors": 6, "frequency_cm-1": 14, "speed_km_per_s": 2.7, "lifetime_ps": 650, "percent_of_heat": 5.3}, {"branch": 1, "at": "q = (1/11, 0, 0)", "equivalent_wavevectors": 6, "frequency_cm-1": 14, "speed_km_per_s": 2.7, "lifetime_ps": 650, "percent_of_heat": 5.3}, {"branch": 3, "at": "q = (1/11, 0, 0)", "equivalent_wavevectors": 6, "frequency_cm-1": 22, "speed_km_per_s": 4.4, "lifetime_ps": 200, "percent_of_heat": 4.1}, {"branch": 3, "at": "q = (1/11, 1/11, 1/11)", "equivalent_wavevectors": 8, "frequency_cm-1": 45, "speed_km_per_s": 4.8, "lifetime_ps": 160, "percent_of_heat": 4.1}, {"branch": 3, "at": "q = (2/11, 0, 0)", "equivalent_wavevectors": 6, "frequency_cm-1": 44, "speed_km_per_s": 4.2, "lifetime_ps": 220, "percent_of_heat": 3.0}, {"branch": 2, "at": "q = (2/11, 1/11, 0)", "equivalent_wavevectors": 24, "frequency_cm-1": 32, "speed_km_per_s": 2.5, "lifetime_ps": 150, "percent_of_heat": 2.9}, {"branch": 2, "at": "q = (2/11, 2/11, 1/11)", "equivalent_wavevectors": 24, "frequency_cm-1": 36, "speed_km_per_s": 2.5, "lifetime_ps": 160, "percent_of_heat": 2.9}], "heat_capacity_weighted_anharmonic_linewidth_percent_of_frequency": 1.6, "cubic_forces_at_classical_thermal_displacements_percent_of_harmonic": 25, "four_phonon_percent_of_heat_carrying_phonons_scattering": 40, "tunnelling_percent_of_conductivity": 1}, "ground_state": {"method": "r²SCAN+rVV10", "program": "dft", "energy_above_hull_meV_per_atom": 4, "magnetic_order": "none"}, "notes_on_the_results": {"notes": ["The conductivity would be 102% higher without four-phonon scattering, and unchanged in the relaxation-time approximation. The rise without four-phonon scattering is more than those collisions' share suggests, partly since it rests on modes with little other scattering, which are sampled coarsely.", "Our own correction for the longest sound waves, which phono3py's mesh samples poorly, gives 12% of the conductivity.", "A separate calculation of its harmonic spectrum, by frozen waves, found no imaginary mode at its own wavevectors.", "The remaining notes are on the crystal's structure and ground state.", "At its size, the gap in r²SCAN+rVV10 is typically 20 to 40% too narrow, by our tests, and can be under half the real one."]}, "run_times": {"this_property": ["Drawing of randomly displaced supercells: 1 s on 4 vCPUs (AMD EPYC).", "r²SCAN+rVV10 single point, 56 runs: from 6 s (32 atoms, 2×2×2 k-mesh) to 17 s (40 atoms, 18 k-points) on 16 vCPUs (AMD EPYC), summing to 9.2 min.", "r²SCAN+rVV10 single point, 26 runs: from 14 s (24 atoms, 2×2×2 k-mesh) to 23 s (24 atoms, 12 k-points) on 4 vCPUs, summing to 7.8 min.", "r²SCAN DFPT permittivity and Born charges with their ground state (8 atoms, 108 k-points, 108-point k-mesh for the density and further k-points of its own for the field's response): 52 s on 4 vCPUs (AMD EPYC).", "phono3py and FourPhonon, phonon Boltzmann transport with three-phonon scattering and randomly sampled four-phonon processes, after a fit of force constants to given forces (8 atoms, 1,331 three-phonon q-points): 92 s on 16 vCPUs (AMD EPYC).", "Together these used 3.4 vCPU-hours."]}}